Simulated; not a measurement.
{"material": "amorphous SiO₂/largely crystalline HfO₂ with an oxide layer of 75% Be and 25% Ga", "family": "dipole layers between amorphous silica and largely crystalline hafnia", "design": {"dopant": "Ga", "codopant": "Be", "share": 75}, "added_cations_1e14_per_cm2": {"Be": 5.44, "Ga": 1.81}, "method": "Learned potentials made this structure. NEP89 quenched the two films, and PET-MAD relaxed them, and then, with every mass set to 25 u, melted the middle of the stack at 5000 K, held it at 3200 K for 4.5 ps, cooled it to 1400 K in 9 ps and then to 100 K, and relaxed it. r²SCAN at 500 eV (PAW, Γ point, dipole correction) then relaxed it for up to 12 steps, towards 0.12 eV/Å. Atoms tagged 0 stayed where the potentials put them, and those tagged 2 moved as one body. The undoped stacks' and crystalline oxides' values were calculated beforehand in the DFT code, with the same PAW files. A threshold shift is the vacuum step of a blank, which is the same stack with a layer of HfO₂, less this stack's.", "check_against_measurements": "This method missed its check: for six elements, differences between mean shifts were 0.32 V off, where 0.25 was allowed and predicting no change gives 0.44. That supports a large change's direction, and not its size. The other quantities are unchecked. No measured shift was compared for Be. No measured shift was compared for Ga.", "limits": "There is no silicon channel, gate metal or fixed charge, and the layer was put at the interface by hand. The potentials have no explicit long-range electrostatics. PET-MAD's energies favour large dipoles more than r²SCAN's do, so it probably exaggerates differences between layers. The slab's free faces can set its gap. The melt's height is fixed by an assumed volume for each oxide, which the added thickness mostly repeats.", "note": "This is one small glass. Its step scatters from glass to glass by 0.6 to 1.2 V, depending on the layer, so only the mean of many is a prediction. A state's shares are as the DFT code divides it among the atoms, and another division would give other shares.", "zero_of_the_shifts": "The blank only adds HfO₂ to HfO₂, which should shift nothing, yet its vacuum step lies 0.26 ± 0.05 V from that of the stack with no layer, for an unknown cause. So the zero of these shifts is unsure by about that much, and those from the blank were mostly more negative than the measured ones.", "threshold_shift_of_all_cells_V": {"mean": 0.144, "standard_error": 0.078, "cells": 127, "mean_from_the_stack_with_no_layer": 0.412}, "r2SCAN": {"vacuum_step_hafnia_less_silica_eV": -2.841, "slab_gap_eV": 3.158, "highest_filled_state_shares": {"Si": 0.03, "O": 0.95, "Hf": 0.0, "Be": 0.01, "Ga": 0.0}, "lowest_empty_state_shares": {"Si": 0.0, "O": 0.4, "Hf": 0.6, "Be": 0.0, "Ga": 0.0}, "threshold_shift_V": 2.22, "largest_force_left_eV_per_angstrom": 0.119, "dopants": {"Be": {"effective_coordination_number": 3.2, "oxygen_bond_angstrom": 1.579, "share_of_its_oxygens_on_Si": 0.41, "share_of_its_oxygens_on_Hf": 0.59}, "Ga": {"effective_coordination_number": 3.73, "oxygen_bond_angstrom": 1.829, "share_of_its_oxygens_on_Si": 0.62, "share_of_its_oxygens_on_Hf": 0.38}}, "Si_O_Si_bridges": 39, "oxygens_on_one_Si": 18, "O_O_bonds": 0}, "structure_from_the_learned_potentials": {"cell_angstrom": [10.5, 10.5, 28.0], "elements": "Si O O Si Si O O O O Si O O O Si O Si O Si O O O O Si O Si Si Si Si O O Si O O O Si Si Si Si O O O O Si O O O Si O O O O O O O O Si O O O O O O O O O Si O Si O Si O Si O O O Hf O O Hf O Hf Hf Hf O O Hf Hf O Hf O O O Hf O Hf O O O O O Hf Hf O O Hf O Hf O O O O O O Hf Hf O O Hf O O O O O Hf O Hf O O O Hf O Hf O O O Hf Hf O O Hf O O O O Be O Ga Be O Be O O O O Be O O O Ga Be Be", "tags": "01111010111010101101110001110011001101001000010100111111110111100010000121221121212121122221121111212221221111211112212212112222221221121211212111111111111111111", "positions_angstrom": [[6.169, 8.598, 8.5], [10.422, 10.339, 12.253], [9.872, 3.159, 9.629], [9.395, 10.049, 10.995], [9.337, 5.437, 14.044], [3.147, 6.063, 6.741], [1.754, 6.952, 11.696], [7.966, 6.501, 5.997], [5.537, 8.281, 9.965], [7.43, 9.325, 13.103], [3.21, 5.12, 12.893], [3.481, 0.656, 8.16], [8.074, 4.63, 11.069], [1.668, 5.991, 7.431], [4.128, 7.701, 12.049], [1.436, 3.488, 6.132], [9.69, 0.87, 14.667], [10.121, 9.972, 13.808], [7.749, 8.847, 8.691], [3.136, 6.992, 14.385], [5.024, 1.198, 10.174], [10.233, 5.706, 10.351], [9.06, 3.06, 6.477], [9.16, 4.525, 7.122], [2.323, 1.757, 8.348], [2.428, 3.813, 12.088], [6.468, 4.578, 11.288], [1.315, 6.03, 10.387], [2.502, 4.258, 5.118], [5.231, 5.897, 5.341], [8.768, 7.842, 9.446], [1.393, 3.112, 13.057], [0.892, 1.212, 8.87], [1.892, 6.64, 8.91], [5.634, 7.568, 11.41], [6.767, 4.144, 14.219], [6.396, 6.218, 6.484], [3.612, 1.793, 15.695], [6.425, 4.864, 7.422], [9.197, 1.808, 7.511], [9.758, 6.155, 12.728], [5.918, 7.503, 7.34], [6.14, 3.351, 6.845], [2.119, 2.193, 6.796], [5.834, 2.175, 7.914], [3.18, 2.854, 9.238], [3.899, 4.96, 5.768], [0.822, 9.187, 14.534], [10.445, 3.09, 5.537], [4.702, 3.563, 6.096], [4.556, 0.59, 16.219], [7.346, 2.74, 14.595], [1.973, 4.584, 10.754], [3.613, 2.782, 11.775], [5.767, 6.002, 11.181], [4.365, 2.668, 10.365], [5.612, 3.689, 10.244], [9.095, 0.728, 9.968], [7.493, 2.953, 5.962], [6.467, 8.115, 12.703], [8.077, 7.184, 10.721], [9.943, 8.797, 10.101], [6.064, 4.043, 12.777], [9.209, 6.753, 8.328], [0.376, 6.528, 6.51], [5.028, 0.92, 8.579], [7.938, 9.935, 11.7], [9.854, 1.72, 8.993], [5.696, 10.062, 8.079], [9.309, 6.097, 6.88], [1.32, 4.409, 7.491], [3.01, 6.812, 12.722], [7.332, 10.126, 21.064], [8.828, 8.969, 13.927], [2.079, 2.391, 22.829], [5.583, 3.762, 21.354], [4.272, 8.291, 16.842], [7.88, 5.763, 17.403], [3.834, 6.346, 22.457], [2.076, 8.663, 19.119], [2.082, 3.761, 21.356], [5.659, 9.819, 17.34], [9.082, 9.012, 21.357], [3.555, 2.831, 17.059], [5.585, 5.2, 22.88], [9.042, 9.83, 17.597], [1.888, 4.532, 17.529], [7.331, 7.6, 20.873], [0.334, 6.347, 22.457], [0.33, 7.599, 20.872], [9.082, 7.642, 22.83], [7.302, 8.602, 17.276], [0.654, 2.635, 14.868], [5.584, 10.451, 22.88], [3.702, 4.774, 14.917], [2.345, 0.802, 18.889], [9.875, 7.906, 17.137], [9.026, 3.547, 19.196], [2.08, 7.641, 22.832], [2.145, 1.318, 15.304], [2.082, 9.011, 21.358], [7.334, 6.347, 22.456], [3.827, 7.599, 20.874], [0.552, 2.828, 17.074], [0.333, 1.098, 22.454], [0.332, 10.125, 21.066], [0.46, 1.818, 18.738], [5.417, 8.77, 19.147], [5.637, 0.895, 18.717], [1.907, 7.36, 16.651], [0.329, 2.349, 20.87], [5.656, 6.263, 18.786], [10.48, 5.414, 17.644], [7.394, 2.12, 18.71], [7.445, 7.3, 18.833], [9.082, 10.45, 22.88], [3.826, 2.349, 20.871], [5.966, 4.752, 17.42], [0.334, 4.876, 21.067], [2.083, 10.45, 22.881], [2.076, 3.354, 19.199], [5.58, 2.392, 22.826], [5.498, 3.521, 19.148], [3.844, 7.276, 18.619], [2.085, 5.199, 22.882], [3.833, 1.098, 22.455], [9.08, 2.392, 22.826], [3.833, 4.875, 21.067], [5.58, 7.642, 22.828], [9.083, 3.763, 21.354], [9.004, 8.816, 19.292], [7.333, 1.098, 22.453], [3.832, 10.125, 21.067], [9.066, 0.975, 18.862], [7.732, 5.424, 14.189], [5.582, 9.013, 21.356], [3.949, 2.027, 18.854], [7.328, 2.351, 20.87], [1.865, 4.338, 15.49], [0.439, 7.162, 18.826], [9.084, 5.201, 22.88], [2.162, 6.068, 18.976], [7.334, 4.878, 21.064], [5.711, 4.781, 15.361], [1.759, 9.98, 18.38], [7.525, 0.561, 16.815], [0.504, 7.786, 15.583], [8.991, 6.14, 11.402], [9.859, 6.379, 15.283], [9.37, 4.377, 10.205], [9.785, 3.957, 14.458], [9.142, 6.279, 19.442], [3.851, 5.449, 17.017], [0.48, 10.404, 17.651], [9.316, 6.246, 16.728], [7.133, 3.22, 17.179], [4.124, 2.863, 14.591], [6.724, 10.379, 14.1], [7.724, 1.088, 15.003], [3.198, 7.661, 15.852], [9.173, 4.96, 18.558]]}, "structure_after_r2SCAN": {"cell_angstrom": [10.5, 10.5, 28.0], "elements": "Si O O Si Si O O O O Si O O O Si O Si O Si O O O O Si O Si Si Si Si O O Si O O O Si Si Si Si O O O O Si O O O Si O O O O O O O O Si O O O O O O O O O Si O Si O Si O Si O O O Hf O O Hf O Hf Hf Hf O O Hf Hf O Hf O O O Hf O Hf O O O O O Hf Hf O O Hf O Hf O O O O O O Hf Hf O O Hf O O O O O Hf O Hf O O O Hf O Hf O O O Hf Hf O O Hf O O O O Be O Ga Be O Be O O O O Be O O O Ga Be Be", "tags": "01111010111010101101110001110011001101001000010100111111110111100010000121221121212121122221121111212221221111211112212212112222221221121211212111111111111111111", "positions_angstrom": [[6.169, 8.598, 8.5], [10.312, 10.36, 12.299], [9.837, 3.146, 9.661], [9.341, 10.042, 10.998], [9.102, 5.55, 14.023], [3.147, 6.063, 6.741], [1.64, 6.977, 11.68], [7.966, 6.501, 5.997], [5.498, 8.265, 9.949], [7.283, 9.41, 13.064], [3.113, 5.172, 12.9], [3.481, 0.656, 8.16], [8.01, 4.624, 11.106], [1.668, 5.991, 7.431], [4.03, 7.717, 12.027], [1.436, 3.488, 6.132], [9.476, 0.983, 14.638], [9.938, 10.059, 13.848], [7.749, 8.847, 8.691], [2.935, 7.072, 14.363], [4.996, 1.209, 10.18], [10.18, 5.687, 10.391], [9.06, 3.06, 6.477], [9.16, 4.525, 7.122], [2.323, 1.757, 8.348], [2.369, 3.844, 12.076], [6.4, 4.577, 11.311], [1.257, 6.042, 10.362], [2.502, 4.258, 5.118], [5.231, 5.897, 5.341], [8.745, 7.83, 9.442], [1.292, 3.196, 13.049], [0.892, 1.212, 8.87], [1.892, 6.64, 8.91], [5.548, 7.58, 11.404], [6.559, 4.223, 14.252], [6.396, 6.218, 6.484], [3.336, 1.878, 15.699], [6.425, 4.864, 7.422], [9.197, 1.808, 7.511], [9.564, 6.324, 12.755], [5.918, 7.503, 7.34], [6.14, 3.351, 6.845], [2.119, 2.193, 6.796], [5.834, 2.175, 7.914], [3.149, 2.862, 9.243], [3.899, 4.96, 5.768], [0.604, 9.282, 14.64], [10.445, 3.09, 5.537], [4.702, 3.563, 6.096], [4.289, 0.684, 16.215], [7.163, 2.866, 14.756], [1.951, 4.616, 10.735], [3.544, 2.797, 11.781], [5.705, 6.008, 11.262], [4.319, 2.672, 10.373], [5.545, 3.714, 10.249], [9.095, 0.706, 9.949], [7.493, 2.953, 5.962], [6.356, 8.169, 12.693], [7.997, 7.164, 10.674], [9.905, 8.765, 10.156], [5.965, 3.997, 12.78], [9.209, 6.753, 8.328], [0.376, 6.528, 6.51], [5.028, 0.92, 8.579], [7.864, 9.946, 11.664], [9.854, 1.72, 8.993], [5.696, 10.062, 8.079], [9.309, 6.097, 6.88], [1.32, 4.409, 7.491], [2.89, 6.864, 12.701], [6.989, 10.217, 21.075], [8.632, 9.073, 13.982], [1.736, 2.482, 22.84], [5.24, 3.853, 21.365], [3.975, 8.383, 16.83], [7.593, 5.842, 17.426], [3.491, 6.437, 22.468], [1.725, 8.75, 19.12], [1.739, 3.852, 21.367], [5.357, 9.9, 17.341], [8.738, 9.103, 21.368], [3.239, 2.901, 17.075], [5.242, 5.291, 22.891], [8.736, 9.919, 17.6], [1.574, 4.621, 17.524], [6.988, 7.691, 20.884], [-0.009, 6.438, 22.468], [-0.014, 7.69, 20.883], [8.739, 7.733, 22.841], [6.991, 8.677, 17.293], [0.426, 2.743, 14.807], [5.241, 10.542, 22.89], [3.443, 4.86, 14.939], [2.048, 0.881, 18.891], [9.591, 7.982, 17.169], [8.668, 3.659, 19.219], [1.736, 7.732, 22.843], [1.872, 1.403, 15.307], [1.738, 9.102, 21.369], [6.991, 6.438, 22.467], [3.484, 7.69, 20.884], [0.259, 2.914, 17.061], [-0.011, 1.189, 22.465], [-0.011, 10.216, 21.077], [0.164, 1.907, 18.722], [5.063, 8.876, 19.155], [5.326, 0.984, 18.722], [1.659, 7.376, 16.637], [-0.015, 2.44, 20.881], [5.344, 6.369, 18.79], [10.162, 5.489, 17.679], [7.079, 2.206, 18.733], [7.14, 7.385, 18.846], [8.739, 10.541, 22.891], [3.483, 2.44, 20.882], [5.647, 4.847, 17.436], [-0.009, 4.967, 21.078], [1.74, 10.54, 22.892], [1.739, 3.442, 19.21], [5.236, 2.483, 22.836], [5.156, 3.618, 19.176], [3.524, 7.364, 18.597], [1.742, 5.29, 22.893], [3.49, 1.189, 22.466], [8.736, 2.483, 22.837], [3.49, 4.966, 21.078], [5.237, 7.733, 22.839], [8.74, 3.854, 21.365], [8.655, 8.922, 19.305], [6.99, 1.19, 22.464], [3.488, 10.216, 21.078], [8.754, 1.078, 18.848], [7.498, 5.525, 14.196], [5.239, 9.104, 21.367], [3.644, 2.112, 18.864], [6.985, 2.442, 20.881], [1.596, 4.437, 15.495], [0.125, 7.223, 18.858], [8.74, 5.292, 22.891], [1.853, 6.151, 18.993], [6.99, 4.969, 21.075], [5.465, 4.88, 15.362], [1.446, 10.07, 18.38], [7.233, 0.622, 16.78], [0.233, 7.843, 15.611], [8.908, 6.159, 11.385], [9.597, 6.439, 15.315], [9.319, 4.352, 10.251], [9.571, 4.054, 14.342], [8.816, 6.364, 19.481], [3.57, 5.516, 17.039], [0.167, 10.498, 17.666], [9.022, 6.323, 16.746], [6.797, 3.311, 17.224], [3.872, 2.958, 14.622], [6.532, 10.514, 13.976], [7.495, 1.168, 14.97], [2.922, 7.752, 15.821], [8.822, 5.063, 18.568]]}, "run_times": ["melt and quench of 2 cells with the learned potential PET-MAD, 64 runs (161 atoms): 1,880 to 5,848 s each on 4 vCPUs (AMD EPYC, Intel Xeon).", "r²SCAN relaxation, 127 runs (161 atoms): 128 to 845 s each on 16 vCPUs (AMD EPYC, Intel Xeon).", "HSE06 single point, 4 runs (161 atoms): 317 to 617 s each on 16 vCPUs (AMD EPYC)."]}